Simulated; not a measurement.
{"formula": "Sc2GeTe4", "space_group": "C2/m", "property": "point defect", "of": {"defect": "Sc on Ge's site"}, "method": {"name": "HSE06 supercell at one k-point, with the atoms held where r²SCAN+rVV10 left them after a search in PBEsol, and corrected for its size", "program": "VASP 6.6.1, with our DFT code for the band gap and the permittivities, and pydefect 0.10.1 for the correction"}, "notes": ["Charges from +1 to −1 were calculated, in a supercell of 56 atoms whose images lie 11.0 Å apart. There, at one mean-value k-point, away from Γ, VASP relaxed ten defect structures with PBEsol, and then, with r²SCAN+rVV10, the best at each charge that the defect held. A relaxation stops, often at its first step in the second functional, once it is predicted to gain under 4 meV more in the first or 8 meV in the second, and that gain is counted. One that runs out of steps may have up to 50 meV left. The size correction (after Kumagai and Oba) uses a static permittivity of 24 to 72 by axis.", "Only the nearest neighbours are listed, so longer bonds may be left out.", "A shallow level's depth isn't the hybrid's own, since the model takes its mass and permittivity from the study in r²SCAN.", "The remaining notes are on the crystal's structure and ground state.", "With spin–orbit coupling a gap in r²SCAN+rVV10 is usually too narrow, so it needn't be nearer the real one than the gap without."], "caution": "Some of these results are doubtful; see the notes after them.", "values": {"host_band_gap_eV": 0.8, "stable_charges": [1, 0], "transition_levels": [{"charges": "+1/0", "above_valence_band_eV": 0.8, "below_conduction_band_eV": 0.0, "kind": "shallow donor"}]}, "structure": {"cell": {"a": 15.418, "b": 4.139, "c": 7.21, "beta": 116.27}, "sites": [["Sc", "4i", 0.2596, 0, 0.2782], ["Ge", "2a", 0, 0, 0], ["Te", "4i", 0.1211, 0, 0.4554], ["Te", "4i", 0.3653, 0, 0.0242]], "relaxed_in": "r²SCAN+rVV10", "starting_structure": "a calculated one from the Alexandria database"}, "ground_state": {"method": "r²SCAN+rVV10", "program": "our DFT code", "energy_above_hull_meV_per_atom": 52, "magnetic_order": "none"}, "notes_on_the_results": {"notes": ["VASP then ran HSE06 on two of the defect's structures and on the perfect cell, with the atoms held. Those are the states that were stable in r²SCAN or might become so, with any other spin that lay lowest in PBEsol but that neither of the two could hold, and the hybrid hasn't tested any other charge. The valence-band top is the perfect cell's highest level, moved by r²SCAN's step from its k-point to the true top, and the gap of 0.8 eV is HSE06's by our DFT code. These values leave out spin–orbit coupling, which narrows the ground state's gap by 0.12 eV.", "As the Fermi level rises through the gap, the defect's charge goes from +1 to 0. (+1/0) is shallow: no deeper state of its electron was found, and a hydrogen-like model with a calculated band mass of 0.32 free-electron masses binds it by under 0.01 eV. No negative state was found to be stable in the gap.", "Counting from the valence-band top, the study from r²SCAN+rVV10's energies, in the same gap, has (+1/0) shallow, under 0.01 eV from the conduction-band bottom by a hydrogen-like model.", "At a charge of +1, it has 6 Te at 2.93 Å and 2 Sc at 3.60 Å, where Ge had 6 Te at 2.99 Å and 2 Sc at 3.60 Å.", "Where Sc has a partly filled d or f shell, its levels are less sure, since its structures and spins come from semilocal functionals, and a hybrid too can misplace such a shell. At a charge of −1 the extra electrons spread widely from each of the search's usual starting structures that settled in PBEsol, whose conduction band lies too low. A DX centre isn't ruled out.", "The remaining notes are on the crystal's structure and ground state.", "In r²SCAN+rVV10, a gap as narrow as this crystal's is often half the real one, or less."], "on_the_method": {"known_error": "This sort of defect wasn't checked systematically, but donors' levels deeper than 0.1 eV were 0.3 eV from measured ones on average, and anion vacancies' 0.5 eV."}}, "run_times": {"this_property": ["Our DFT code, r²SCAN single point, 2 runs (7 atoms): 8 s (48 k-points) and 14 s (200 k-points) on 4 vCPUs.", "Our DFT code, r²SCAN single point with band energies, 3 runs (7 atoms, 135 k-points): from 15 s (bands at 205 k-points) to 39 s (bands at 52 k-points) on 4 vCPUs, summing to 74 s.", "Our DFT code, HSE06 single point with band energies (7 atoms, 80 k-points, bands at 5 k-points): 1.9 min on 16 vCPUs (AMD EPYC).", "Our DFT code, r²SCAN single point with band energies (7 atoms, 108 k-points, bands at 4 k-points): 11 s on 4 vCPUs (AMD EPYC).", "Our DFT code, r²SCAN DFPT Γ-point phonons, permittivity and Born charges with their ground state (7 atoms, 135 k-points, 525-point k-mesh for the density and further k-points of its own for the field's response): 1.7 min on 16 vCPUs (Intel Xeon).", "pydefect, finite-size charge corrections, 10 runs: 2 to 3 s each on 4 vCPUs (AMD EPYC), summing to 25 s.", "Its runs, timed or not, include those on the perfect crystal, and the semilocal search for the defect's structures."]}}